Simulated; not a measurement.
{"formula": "MgIrSn", "space_group": "F-43m", "property": "Mössbauer parameters", "of": {"nucleus": "193Ir"}, "method": {"name": "r²SCAN", "program": "dft", "known_error": "In our tests its isomer shifts missed 7 measured ones by 0.12 mm/s on average, of a range of 2.5, but none was in an alloy."}, "notes": ["The parameters are for atoms at rest. They are calculated with harder PAW data than usual. Velocities are for the γ ray of 73 keV.", "The isomer shift is against Ir metal, from the density at the nucleus by a straight line that is fitted to the measured shifts of 7 sites. So few sites make the known error itself unsure, and five of them are complex ions, which we calculated in salts of our own choice.", "The values leave out spin–orbit coupling."], "structure": {"cell": {"a": 6.236}, "sites": [["Mg", "4a", 0, 0, 0], ["Ir", "4c", 0.25, 0.25, 0.25], ["Sn", "4b", 0.5, 0.5, 0.5]], "relaxed_in": "r²SCAN", "starting_structure": "a calculated one from the Open Quantum Materials Database"}, "values": {"sites": {"Ir": {"isomer_shift_mm_per_s": 0.77, "quadrupole_splitting_mm_per_s": 0}}}, "ground_state": {"method": "r²SCAN", "program": "dft", "energy_above_hull_meV_per_atom": 11, "magnetic_order": "none"}, "notes_on_the_results": {"notes": ["By Löwdin's projections, Ir's d orbitals hold 8.50 electrons. These counts move charge from anions to cations, so they compare only between sites with like neighbours, and to about 0.03 electron."]}, "run_times": {"this_property": ["r²SCAN single point with electric field gradients, 2 runs (3 atoms, 800 eV cutoff): 27 s (19×19×19 k-mesh) and 58 s (25×25×25 k-mesh) on 4 vCPUs (AMD EPYC).", "r²SCAN single point (3 atoms, 15×15×15 k-mesh): 10 s on 4 vCPUs (AMD EPYC).", "Together these used 6.3 vCPU-minutes."]}}